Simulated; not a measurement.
{"formula": "Cd2P3Cl", "space_group": "C2/c", "property": "band gap under pressure", "method": {"name": "r²SCAN, from cells of slightly less and more volume with the shape and atoms relaxed, at 0 K", "program": "dft", "known_error": "In our tests of r²SCAN on nine mostly stiff crystals without moments, the gap's dE/d ln V was on average 1.0 eV from the measured one and its dE/dP 7 meV per GPa, though a soft crystal's error per GPa can be many times that."}, "notes": ["The remaining notes are on the crystal's structure and ground state.", "The gap in r²SCAN is typically 20 to 30% too narrow, by our tests."], "caution": "Some of these results are doubtful; see the notes after them.", "values": {"gap_slope_with_pressure_meV_per_GPa": 10.0, "gap_slope_with_log_volume_eV": -0.48, "least_direct_gap_slope_with_log_volume_eV": null, "hydrostatic_bulk_modulus_GPa": 48.1}, "structure": {"cell": {"a": 8.027, "b": 9.055, "c": 7.6, "beta": 100.57}, "sites": [["Cd", "8f", 0.2433, 0.1513, 0.2867], ["P", "4e", 0, 0.8038, 0.25], ["P", "8f", 0.1159, 0.0463, 0.9653], ["Cl", "4e", 0, 0.3634, 0.25]], "relaxed_in": "r²SCAN", "starting_structure": "a measured one from the Crystallography Open Database"}, "ground_state": {"method": "r²SCAN", "program": "dft", "energy_above_hull_meV_per_atom": 2, "band_gap_eV": 1.48, "magnetic_order": "none"}, "notes_on_the_results": {"notes": ["With 2% less and more volume (steps of 0.02 in ln V), and the shape and atoms relaxed, the pressure changes by +1.01 and −0.91 GPa, which is a bulk modulus of 48.1 GPa. Each 1% of volume changes a by 0.27%, b by 0.34% and c by 0.34%, and the angles too.", "The r²SCAN gap changes by +8 meV when squeezed and by −11 meV when stretched, so dE/d ln V is −0.48 eV and dE/dP is 10.0 meV per GPa.", "The least direct gap changes by +1 meV when squeezed and by −11 meV when stretched. Those make no single slope. The squeezed side alone gives a dE/d ln V of −0.04 eV and the stretched side −0.57, and neither counts as a result.", "A slope of under 1 eV in the volume is within the method's error, so even its sign is unsure.", "The remaining notes are on the crystal's structure and ground state.", "The crystal's relaxation began in space group Cc with 12 atoms in the primitive cell, and ended within 0.03 Å of the higher symmetry of space group C2/c."]}, "run_times": {"this_property": ["r²SCAN relaxation in a fixed cell, 7 runs (12 atoms, 144 k-points): from 16 s (3 steps) to 26 s (5 steps) on 16 vCPUs (AMD EPYC), summing to 2.5 min.", "r²SCAN single point with band energies, 3 runs (12 atoms, 36 k-points, bands at 62 k-points): 7 to 10 s each on 16 vCPUs (AMD EPYC), summing to 26 s.", "Together these used 46 vCPU-minutes."]}}